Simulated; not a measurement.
{"formula": "V2Pd9Sb", "space_group": "P4/mmm", "property": "Bader charges", "method": {"name": "r²SCAN, with Bader's analysis of the density", "program": "our DFT code", "known_error": "In our tests on over 100 crystals, our DFT code's and VASP's mean charges of an element differed by 0.01 e in the median, and by about 0.3 e at most, in perchlorates, where our DFT code's match a calculation with all the electrons."}, "notes": ["Sites are numbered by element in the order of the structure's list, and are given only where an element's atoms differ by 0.05 e or more.", "A Bader charge is not an oxidation state: in a salt it's usually smaller, and in an alloy it also counts how the atoms share the space.", "Our own script averages the atoms' charges, and gives any maximum of the density on a bond between two like atoms of a non-metal or metalloid to those atoms.", "Electrons between the atoms, as in an electride, count as an atom's unless the density has a maximum there.", "The values leave out spin–orbit coupling.", "The remaining notes are on the crystal's structure and ground state.", "r²SCAN can give a metal moments that are too large, or that the real one lacks, and can choose the wrong order."], "values": {"mean_charges_e": {"V": 1.27, "Pd": -0.35, "Sb": 0.63}, "charges_of_unlike_sites_e": {"Pd1": -0.25, "Pd2": -0.44, "Pd3": -0.39, "Pd4": -0.31}, "mean_basin_volumes_Å3": {"V": 10.3, "Pd": 16.0, "Sb": 17.0}}, "structure": {"cell": {"a": 3.928, "c": 11.793}, "sites": [["V", "2g", 0, 0, 0.3398], ["Pd", "1c", 0.5, 0.5, 0], ["Pd", "2e", 0, 0.5, 0.5], ["Pd", "2h", 0.5, 0.5, 0.3366], ["Pd", "4i", 0, 0.5, 0.1753], ["Sb", "1a", 0, 0, 0]], "relaxed_in": "r²SCAN", "starting_structure": "a calculated one from the Alexandria database"}, "ground_state": {"method": "r²SCAN", "program": "our DFT code", "energy_above_hull_meV_per_atom": 24, "magnetic_order": "antiferromagnetic"}, "run_times": {"this_property": ["Our DFT code, r²SCAN single point with Bader charges (24 atoms, 243 k-points, spin-polarised): 1.8 min on 16 vCPUs (AMD EPYC)."]}}